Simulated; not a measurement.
{"formula": "MnAl2Se2S2", "space_group": "C2", "property": "dielectric response", "method": {"name": "r²SCAN finite displacements for the vibrations and the Born charges, by forces and Berry phases, and HSE06 perturbation theory for the electronic permittivity, at 0 K, in its magnetic order and averaged over that order's domains", "program": "dft", "known_error": "In our tests of this method on magnetic insulators in which HSE06 gave a value, most of them with a U, the electronic permittivity was typically 5% from the measured one (12 crystals, whose mean errors reached 10%), and the static one typically 7% (15, many measured at room temperature, whose mean errors reached 21%)."}, "notes": ["Perturbation theory here doesn't take r²SCAN with spin, so the electronic permittivity is HSE06's, on the same structure.", "The indices and the reflectance, at normal incidence, hold well below the gap and above the vibrations, and the polarisability is by Clausius and Mossotti's relation. A single permittivity is a mean over directions, and the single index and the reflectance follow from the mean electronic permittivity. The principal indices are listed lowest first, and the birefringence is their spread.", "Tensors have x along a and y in the plane of a and b, and a Born tensor is that of the atom at its site's listed position, with a row for each direction of the field. An element's sites are numbered in the structure's order.", "The listed frequencies are harmonic, at Γ and transverse, with each degenerate set given once. Stability away from Γ wasn't calculated.", "The static permittivity is for a cell that keeps its shape, so it leaves out any part from a piezoelectric strain.", "The remaining notes are on the crystal's structure and ground state.", "r²SCAN can choose the wrong magnetic order, or give one to a crystal that really has none."], "caution": "The crystal's structure or ground state is in some doubt; see the notes after the results.", "structure": {"cell": {"a": 7.838, "b": 10.487, "c": 5.538, "beta": 133.85}, "sites": [["Mn", "2a", 0, 0, 0], ["Al", "2a", 0, 0.5057, 0], ["Al", "2b", 0, 0.2635, 0.5], ["Se", "4c", 0.2343, 0.6416, 0.4818], ["S", "4c", 0.2249, 0.3796, 0.9786]], "relaxed_in": "r²SCAN", "starting_structure": "a calculated one from the Open Quantum Materials Database"}, "values": {"static_permittivity": 7.41, "electronic_permittivity": 4.89, "ionic_permittivity": 2.53, "refractive_index": 2.21, "principal_refractive_indices": [2.203, 2.206, 2.222], "birefringence": 0.019, "reflectance_below_the_gap": 0.142, "electronic_polarisability_Å3_per_formula_unit": 22.1, "static_permittivity_tensor": [[7.12, 0, 0.04], [0, 7.58, 0], [0.04, 0, 7.55]], "electronic_permittivity_tensor": [[4.86, 0, 0.03], [0, 4.87, 0], [0.03, 0, 4.93]], "born_charges_e": [{"site": "Mn", "mean": 1.93, "tensor": [[2.07, 0, -0.11], [0, 1.63, 0], [0.32, 0, 2.08]]}, {"site": "Al1", "mean": 2.59, "tensor": [[2.66, 0, 0.35], [0, 2.35, 0], [-0.43, 0, 2.75]]}, {"site": "Al2", "mean": 2.54, "tensor": [[2.34, 0, -0.06], [0, 2.99, 0], [0.11, 0, 2.29]]}, {"site": "Se", "mean": -1.64, "tensor": [[-1.27, -0.59, -0.15], [-0.49, -1.61, -0.07], [-0.1, -0.03, -2.03]]}, {"site": "S", "mean": -1.89, "tensor": [[-2.27, 0.13, 0.06], [0.18, -1.87, -0.59], [0.1, -0.56, -1.53]]}], "infrared_active_frequencies_cm-1": [83, 108, 113, 137, 144, 171, 193, 210, 212, 268, 274, 301, 343, 377, 385, 408, 418, 431], "permittivity_that_each_adds": [0.06, 0.1, 0.0, 0.1, 0.07, 0.02, 0.02, 0.17, 0.27, 0.11, 0.16, 0.09, 0.31, 0.08, 0.24, 0.18, 0.36, 0.2], "other_optical_frequencies_cm-1": [], "highest_polar_longitudinal_frequency_cm-1": 472}, "ground_state": {"method": "r²SCAN", "program": "dft", "energy_above_hull_meV_per_atom": 5, "magnetic_order": "antiferromagnetic"}, "notes_on_the_results": {"notes": ["Of the 2.53 that the ions add to the mean permittivity, 0.36 comes from the vibration at 418 cm⁻¹ (kinetic energy 59% Al and 41% S), 0.31 from that at 343 cm⁻¹ (79% Al and 20% Se) and 0.27 from that at 212 cm⁻¹ (52% Mn and 37% Se). The lowest vibration that adds 0.1 or more is at 137 cm⁻¹ (87% Se), and adds 0.10. The polar vibrations' mean frequency, weighted by what each adds and taken over inverse squares, is 242 cm⁻¹. That leaves out those under 108 cm⁻¹, which together add only 0.06.", "The lowest optical vibration's kinetic energy is 56% Se, 26% Mn and 12% S, and the highest one's 63% Al and 37% S.", "For comparison, the crystal was relaxed again and calculated wholly in PBEsol, with a U of 3.9 eV on Mn. Its volume there is 1.5% smaller. Its gap on the k-mesh is then 2.64 eV. That gives a mean electronic permittivity of 5.60 and a static one of 8.18, with the lowest vibration at 79 cm⁻¹. That relaxation, and any run in PBEsol with phonons or Berry phases, count in this record's times, but not in its values.", "The remaining notes are on the crystal's structure and ground state.", "Without a U, the gap in r²SCAN of a compound with moments on an open d shell can be several times too narrow."]}, "run_times": {"this_property": ["r²SCAN finite-difference Γ-point phonons with their ground state (14 atoms, 60 k-points, spin-polarised): 7.5 min on 16 vCPUs (AMD EPYC).", "r²SCAN single point with Berry-phase polarisation, 43 runs (14 atoms, 90 k-points, spin-polarised): 14 to 37 s each on 16 vCPUs (AMD EPYC), summing to 18 min.", "HSE06 single point (14 atoms, 18 k-points, spin-polarised): 29 s on 16 vCPUs (AMD EPYC).", "HSE06 DFPT permittivity and Born charges with their ground state (14 atoms, 18 k-points, further k-points of its own for the field's response, spin-polarised): 4.9 min on 32 vCPUs (AMD EPYC).", "PBEsol+U single point (14 atoms, 32 k-points, spin-polarised): 18 s on 4 vCPUs (AMD EPYC).", "PBEsol+U single point (14 atoms, 140 k-points, spin-polarised): 20 s on 16 vCPUs (AMD EPYC).", "PBEsol+U relaxation (14 atoms, 32 k-points, spin-polarised, 6 steps): 18 s on 16 vCPUs (AMD EPYC).", "PBEsol+U single point with band energies, 2 runs (14 atoms, 140 k-points, spin-polarised): 22 s (bands at 44 k-points) and 26 s (bands at 131 k-points) on 16 vCPUs (AMD EPYC).", "PBEsol+U DFPT Γ-point phonons, permittivity and Born charges with their ground state (14 atoms, 60 k-points, further k-points of its own for the field's response, spin-polarised): 83 s on 16 vCPUs (AMD EPYC).", "Together these used 10 vCPU-hours."]}}